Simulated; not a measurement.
{"formula": "Pt2ZrAl", "space_group": "Pnma", "property": "plasma frequency and Fermi velocity", "method": {"name": "r²SCAN", "program": "The DFT code and BoltzTraP2 26.3.1", "known_error": "In our tests on 28 metals, its plasma frequencies missed the measured ones by 13% in the median and were mostly too high, most of all in the magnets Fe and FeSn, at 1.7 and 2.6 times the measured."}, "notes": ["BoltzTraP2 interpolated the bands from 882 irreducible k-points. The sums over the Fermi surface are at 300 K, without spin–orbit coupling. The plasma frequency is Drude's, unscreened. All electrons are taken to have one mean free path λ, which isn't calculated. Correlations that make electrons heavier are left out."], "values": {"plasma_frequency_eV": 1.91, "rms_fermi_velocity_1e5_m_per_s": 2.67, "resistivity_times_mean_free_path_1e-16_ohm_m2": 39.2, "lowest_plasma_frequency_eV": 1.7, "highest_plasma_frequency_eV": 2.05, "resistivity_times_mean_free_path_along_best_axis_1e-16_ohm_m2": 35.9, "resistivity_times_mean_free_path_along_worst_axis_1e-16_ohm_m2": 47.5}, "structure": {"cell": {"a": 7.075, "b": 6.995, "c": 5.429}, "sites": [["Pt", "8d", 0.194, 0.0487, 0.0806], ["Zr", "4c", 0.0393, 0.25, 0.6497], ["Al", "4c", 0.3958, 0.25, 0.3527]], "relaxed_in": "r²SCAN", "starting_structure": "a calculated one from the Alexandria database"}, "ground_state": {"method": "r²SCAN", "program": "dft", "energy_above_hull_meV_per_atom": 102, "magnetic_order": "none"}, "notes_on_the_results": {"notes": ["The plasma frequency is 2.05 eV along b, 1.95 along c and 1.70 along a, with a root mean square of 1.91. On their own k-mesh, these sums have 0.33 states per eV and atom at the Fermi level.", "The resistivity times λ is 35.9 × 10⁻¹⁶ Ω m² along c, 36.1 along b and 47.5 along a, with a harmonic mean of 39.2.", "The remaining notes are on the crystal's structure and ground state.", "The crystal lies 102 meV per atom above another structure of this formula, one from our own calculations in space group P6_3/mmc."]}, "run_times": {"this_property": ["r²SCAN single point with band energies, 8 runs (16 atoms, 160 k-points): from 17 s (bands at 60 k-points) to 51 s (bands at 350 k-points) on 16 vCPUs (Intel Xeon), summing to 4.5 min.", "BoltzTraP2, band interpolation and Boltzmann transport, 4 runs (16 atoms, 7 bands): from 2 s (140 irreducible k-points) to 7 s (882 irreducible k-points) on 4 vCPUs (AMD EPYC), summing to 15 s.", "Together these used 73 vCPU-minutes."]}}